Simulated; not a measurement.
{"formula": "NiPd3Sb2", "space_group": "Cmc2_1", "property": "optical response and colour of a metal", "method": {"name": "r²SCAN", "program": "dft", "known_error": "In our tests on 21 metals, its reflectance near 633 nm missed the measured one by 4 percentage points in the median, but by 19 to 28 in copper, TiN and AuAl₂, and in an earlier test by 38 in VN."}, "notes": ["The spectrum is that of independent particles, without local fields or spin–orbit coupling. The free electrons' damping isn't calculated, but taken as 0.1 eV. The transitions between bands are smeared by 0.1 eV, and their lifetimes, which would smooth peaks and dips, are left out.", "A reflectance is a flat surface's at normal incidence, and the colour is that of its mirror reflection in daylight. They and ε are means over polarisations. The film is free-standing and has that mean ε, and the sunlight is AM1.5G. The sphere is far smaller than the wavelength, and a value for a range is a mean over photon energy.", "The lowest plasmon is taken as the first energy at which ε₁ rises through zero with an ε₂ under 2, or under 5 if that zero is sharp. The strongest peak of energy loss can lie far higher. Over 8 eV ε₁ often grazes zero, so the plasmon can be many eV wide, and another zero could have counted. Its energy hasn't been tested against measurement."], "values": {"unscreened_plasma_energy_of_free_electrons_eV": 3.27, "least_unscreened_plasma_energy_over_polarisations_eV": 3.17, "polarisation_of_plasmon_and_onset": "none, as they are those of the mean ε", "lowest_plasmon_eV": 16.69, "interband_onset_eV": null, "reflectance_percent": {"450 nm": 54, "550 nm": 57, "633 nm": 60, "650 nm": 60}, "permittivity_at_633_nm": {"ε1": -5.6, "ε2": 21}, "interband_ε2": {"0.5 eV": 57, "0.75 eV": 48, "1 eV": 47, "1.25 eV": 42, "1.5 eV": 31, "2 eV": 20, "3 eV": 10, "5 eV": 7.9}, "plasmonic_quality_−ε1/ε2_at_633_nm": 0.27, "colour_CIELAB": {"L*": 80, "a*": 2, "b*": 4, "C*": 4}, "sunlight_absorbed_by_an_opaque_piece_percent": 39, "daylight_through_a_10_nm_film_percent": 25, "width_of_hyperbolic_range_eV": 0.0, "absorption_of_a_small_sphere_in_water_um2_per_um3": {"400 to 700 nm": 18, "700 to 1350 nm": 4.2}, "mean_interband_ε2_from_800_to_2500_nm": 44}, "structure": {"cell": {"a": 3.538, "b": 17.049, "c": 6.697}, "sites": [["Ni", "4a", 0, 0.1744, 0], ["Pd", "4a", 0, 0.088, 0.3776], ["Pd", "4a", 0, 0.3246, 0.1575], ["Pd", "4a", 0, 0.4537, 0.5589], ["Sb", "4a", 0, 0.0596, 0.7583], ["Sb", "4a", 0, 0.2945, 0.7586]], "relaxed_in": "r²SCAN", "starting_structure": "a calculated one, made by putting other elements into a structure from the Materials Project or the Crystallography Open Database and relaxing it with the learned potential PET-OMat"}, "ground_state": {"method": "r²SCAN", "program": "dft", "energy_above_hull_meV_per_atom": 30, "magnetic_order": "none"}, "notes_on_the_results": {"notes": ["The free electrons' plasma energy is 3.27 eV (3.5 along a, 3.2 along b and 3.2 along c). The mean ε₁ first rises through zero at 0.64 eV, but with an ε₂ of 57 that is too damped to count as a plasmon. The lowest zero that is sharp, or has little loss, is the plasmon at 16.69 eV.", "The mean ε₂ of the transitions between bands is already over 1 at 0.3 eV, the lowest energy that is looked at, so no onset is given. A clear window, in which it stays under 1 just above the plasmon, is looked for only where the plasmon lies under 5 eV.", "At 633 nm, depending on the polarisation, it reflects 59% along a, 61% along b and 60% along c, a contrast of 2 points.", "The absorption of a small sphere of it in water has no strong, clear peak between 0.5 and 5 eV, but rises to 52 μm² per μm³ by 5 eV. The sphere's plasmon needs ε₁ near −3.5 and a small ε₂.", "From 3.65 eV to 4.77 eV, ε₁ is negative for one polarisation and positive for another, and that is the widest of several such stretches. But to count as hyperbolic it has to be larger in size than ε₂ in both, and no such range is 0.05 eV wide. Within that stretch it comes nearest at 4.42 eV, where ε is −0.06 + 7.4i along a, −1.2 + 7.7i along b and 1.2 + 7.7i along c."]}, "run_times": {"this_property": ["r²SCAN single point with independent-particle optics (12 atoms, 320 k-points, 160-point k-mesh for the optics, 204 bands, k·p interpolation between the k-points): 4.9 min on 4 vCPUs (Intel Xeon)."]}}